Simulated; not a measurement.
{"formula": "CoRuAs6", "space_group": "C2/m", "property": "relaxed structure and formation energy", "method": {"name": "r²SCAN", "program": "dft", "known_error": "On compounds other than oxides and halides in our tests, it missed measured formation enthalpies by 0.06 eV per atom and volumes by 1.6% on average. Its competing phases and elements may have used any of our builds. Put on one zero, their energies agreed within 0.13 meV per atom in nine of ten, but about one magnetic run in fifty ended in another state."}, "notes": ["A learned potential took the relaxation's first steps, and DFT finished it. No distortion of lower symmetry was looked for, except any that an order of spins or orbitals brings, so the crystal may be unstable against one.", "The hull is built from a list of measured and predicted phases of these elements, in the same method. Most of those were relaxed by a learned potential and then loosely by DFT, which in a few left the potential's cell as it was.", "In our tests the cohesive energies of 22 transition metals missed by 0.4 eV per atom on average, and a compound carries its elements' errors in proportion.", "The states at the Fermi level are averaged over about 0.1 eV.", "A label such as As1 counts that element's sites, in the structure's order.", "Our list of phases has no other structure of this formula, so none was compared.", "r²SCAN puts the magnetic metals Cr, Fe and Co too low in energy beside many of their compounds, so one that has been made can seem unstable, most of all where that element is among its competing phases. In our tests, the formation energies of CoSb, Co₂P, Zr₂Co, HfCo₂, FeGe, FeSi and Cr₃Si lay about 0.1 to 0.2 eV per atom above measured ones, but those of Pt's alloys with Cr or Fe (CrPt₃, FePt, FePt₃ and Fe₃Pt) lay about as far below."], "values": {"formation_energy_eV_per_atom": -0.247, "energy_above_hull_meV_per_atom": 64, "cohesive_energy_eV_per_atom": 3.78, "band_gap_eV": 0.0, "states_at_fermi_level_per_eV_per_atom": 0.43, "unenhanced_sommerfeld_coefficient_mJ_per_K2_per_mol_of_atoms": 1.0, "density_g_per_cm3": 6.93, "volume_Å3_per_atom": 18.26, "magnetic_order": "none", "dimensions_of_bonding": 3, "is_polar": false, "nearest_neighbours_Å": {"Co–As": 2.35, "Ru–As": 2.42}, "neighbours": {"Co": "6 As (2 at 2.35 and 4 at 2.36 Å) [CoAs₆ octahedron, angles 83 to 97°]", "Ru": "6 As (2 at 2.42, 2 at 2.43 and 2 at 2.45 Å) [RuAs₆ octahedron, angles 82 to 98°]", "As1": "2 Ru at 2.42 Å and 2 As at 2.49 and 2.58 Å", "As2": "2 Co at 2.36 Å and 2 As at 2.49 and 2.58 Å", "As3": "1 Co at 2.35 Å, 1 Ru at 2.45 Å and 2 As at 2.48 and 2.56 Å", "As4": "1 Co at 2.36 Å, 1 Ru at 2.43 Å and 2 As at 2.49 and 2.56 Å"}, "lowest_mixture_of_other_formulas": [{"formula": "CoAs3", "space_group": "Im-3", "share_of_atoms": 0.5, "formation_energy_eV_per_atom": -0.285, "structure_is_from": "the Materials Project"}, {"formula": "RuAs2", "space_group": "Pnnm", "share_of_atoms": 0.375, "formation_energy_eV_per_atom": -0.451, "structure_is_from": "the Materials Project"}, {"formula": "As", "share_of_atoms": 0.125}], "energy_above_that_mixture_meV_per_atom": 64}, "structure": {"cell": {"a": 11.767, "b": 8.34, "c": 8.364, "beta": 134.6}, "sites": [["Co", "4e", 0.25, 0.25, 0], ["Ru", "4f", 0.25, 0.25, 0.5], ["As", "4i", 0.1476, 0, 0.2939], ["As", "4i", 0.1597, 0, 0.0085], ["As", "8j", 0.0062, 0.3512, 0.8535], ["As", "8j", 0.1485, 0.1533, 0.6546]], "relaxed_in": "r²SCAN", "before_relaxation": {"source": "a calculated one from the Alexandria database", "space_group": "C2/m", "cell": {"a": 11.865, "b": 8.412, "c": 8.433, "beta": 134.6}, "sites": [["Co", "4e", 0.25, 0.25, 0], ["Ru", "4f", 0.25, 0.25, 0.5], ["As", "4i", 0.1474, 0, 0.295], ["As", "4i", 0.1601, 0, 0.0075], ["As", "8j", 0.0065, 0.35, 0.8533], ["As", "8j", 0.1497, 0.1538, 0.656]]}}, "notes_on_the_results": {"notes": ["Through its 6 As, Co shares corners with 2 Co (Co–As–Co 124°) and 4 Ru. Through its 6 As, Ru shares corners with 4 Co and 2 Ru (Ru–As–Ru 119°).", "The formation energy is relative to ferromagnetic fcc Co (lower in r²SCAN than its usual form), hcp Ru and black As (not its usual form).", "No lower state came from starting with parallel or opposed spins."]}, "run_times": {"relaxation_and_ground_state": ["The learned potential PET-OMat, first guess at the structure, which DFT may not use (16 atoms): 13 s on 4 vCPUs (AMD EPYC).", "r²SCAN single point, 4 runs (16 atoms): from 27 s (105 k-points, light settings) to 38 s (32 k-points, spin-polarised) on 4 vCPUs (Intel Xeon), summing to 2.0 min.", "r²SCAN single point, 9 runs: from 11 s (16 atoms, 288 k-points) to 80 s (32 atoms, 54 k-points, spin-polarised, light settings) on 16 vCPUs, summing to 4.1 min.", "r²SCAN relaxation (16 atoms, 5×5×5 k-mesh, 6 steps): 29 s on 16 vCPUs (Intel Xeon).", "r²SCAN single point with band energies (16 atoms, 180 k-points, bands at 239 k-points): 17 s on 16 vCPUs (AMD EPYC).", "Together these used 86 vCPU-minutes."]}}